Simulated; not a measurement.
{"formula": "LaMnF5", "space_group": "C2/c", "property": "magnetocrystalline anisotropy and orbital moments", "method": {"name": "r²SCAN with spin–orbit coupling, by second variation with a local stand-in for r²SCAN's exchange–correlation kernel in the spins' response", "program": "dft", "known_error": "On insulators with first-row d³ or high-spin d⁵ ions in our tests, it missed the measured anisotropy by up to 0.35 meV per magnetic atom."}, "notes": ["These values belong to the calculated collinear order, which may well not be the real one, and another order would have others.", "The finest k-mesh has 360 points, with 137 empty bands and a smearing of 0.05 eV.", "The anisotropy is for 0 K, and includes the dipolar energy.", "An element's sites are numbered as they come in the structure.", "The remaining notes are on the crystal's structure and ground state.", "In our tests on five chlorides and bromides, the gap in r²SCAN with a U was up to 1.5 eV too narrow. We have tested no fluoride, whose gap may be several eV too narrow.", "r²SCAN+U can choose the wrong magnetic order, or give one to a crystal that really has none."], "caution": "Some of these results are doubtful; see the notes after them.", "structure": {"cell": {"a": 9.526, "b": 6.965, "c": 8.054, "beta": 114.9}, "sites": [["La", "4e", 0, 0.4469, 0.25], ["Mn", "4a", 0, 0, 0], ["F", "4e", 0, 0.1003, 0.25], ["F", "8f", 0.0074, 0.3095, 0.9677], ["F", "8f", 0.2375, 0.0198, 0.6216]], "relaxed_in": "r²SCAN+U (U = 1.7 eV on Mn)", "starting_structure": "a guess, made by putting other elements into a known structure and scaling its cell"}, "values": {"anisotropy_constant_MJ_per_m3": 0.019, "anisotropy_energy_meV_per_magnetic_atom": 0.015, "easy_axis": "[1 0 0.38]", "hard_axis": "[0.10 0 1]", "direction_is_clear_of_the_known_error": false}, "ground_state": {"method": "r²SCAN+U", "program": "dft", "energy_above_hull_meV_per_atom": 102, "magnetic_order": "antiferromagnetic"}, "notes_on_the_results": {"notes": ["In the calculated order, spins are opposed in all of the Mn–Mn pairs at 4.03 Å. The real crystal's pattern can be another.", "Spin–orbit coupling is added to the collinear state by second variation. In r²SCAN the spin moments within atomic spheres are Mn ±4.19, F3 ±0.03 μB. This calculation leaves out the U, so its moments and gap differ from the ground state's. Without spin–orbit coupling, and on a rough k-mesh, the gap is about 3.6 eV.", "The easiest direction comes out as [1 0 0.38]. Spins along b cost 0.0146 meV per magnetic atom more, and along [0.10 0 1], the hardest, 0.0841. The barrier between the first two is K = 0.0193 MJ/m³, to within about 0.0001 from the k-points and their smearing. K is less than semilocal functionals usually miss by in an insulator, so which direction is easier isn't settled.", "In meV per magnetic atom, the energy along b less that along [1 0 0.38] is made of +0.0146 from spin–orbit coupling in second variation and +0.0000 from the dipolar fields of every atom's moment, an anion's too (without a sample's shape). Half the change in each element's spin–orbit energy is La +0.0043, Mn +0.0160, F −0.0049. That splits what two elements cause together equally between them, and would add up to the first part if second order were exact.", "Orbital moments within atomic spheres are all under 0.002 μB."]}, "run_times": {"this_property": ["r²SCAN single point with force-theorem magnetic anisotropy, 2 runs (14 atoms, 45 k-points, spin-polarised): 30 s and 2.1 min (360-point k-mesh for the non-self-consistent bands) on 16 vCPUs (AMD EPYC).", "pymatgen, Ewald sums of magnetic dipoles: 3 s on 4 vCPUs (Intel Xeon).", "Together these used 42 vCPU-minutes."]}}